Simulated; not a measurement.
{"property": "core-level binding energies and their shifts (XPS)", "surface": "bare zinc-blende ZnS(110)", "species": "MeOH (methanol), adsorbed whole. Its O is bonded to 1 Zn of the surface. It donates 1 hydrogen bond.", "structure_from": "r²SCAN+rVV10 in our DFT code relaxed it, after a search with a learned potential. It's the lowest structure found in which the adsorbate stays whole, and its reactions, which may lead lower, weren't searched for. In that functional it lies at -1.03 eV from the clean slab and the free adsorbate.", "series": ["Core levels after adsorption of water and the alcohols, ROH, on bare zinc-blende ZnS(110), changing the group R", "Core levels after adsorption of MeOH on the bare (110) faces of zinc-blende semiconductors, changing the compound"], "slab": "The slab was cut from the bulk crystal, with 5 atomic layers and a bare, relaxed back. The lowest 2 are held. Here its cell has 30 Zn, 30 S, C, O and 4 H in all, on 1.22 nm², which makes 0.82 of the added species per nm².", "definition": "A binding energy is the energy that takes one electron out of that atom's core shell, with the other electrons relaxed and the nuclei held, as in the main line of an X-ray photoelectron spectrum (XPS). It counts from the clean face's vacuum level, with the substrate's own lines held where they are on the clean face, as spectra are aligned in practice. A measured spectrum counts from the sample's Fermi level, and so lies several eV lower, so it's the distances between the lines here, the substrate's included, that compare with one. A shift is this line less the other, so that a positive one is a higher binding energy. Its initial-state part is the change in the depth of the shell's Kohn–Sham level without a hole, and its final-state part is the rest, which is negative where the hole is better screened. Satellites, multiplets and vibrations are left out.", "method": "Plane-wave PAW DFT in VASP 6.6.1, in r²SCAN, HSE06 and PBEsol, all on that one structure, with a cutoff of 450 eV, real-space projectors, Gaussian smearing of 0.05 eV, a shifted 2×2 mesh, and the Coulomb kernel cut off across the vacuum. The PAW files are Zn, S_GW, C, O and H. Each energy is the difference of two self-consistent total energies, with and without the hole (ΔSCF). The hole is spherical and has no spin, and the rest of the core is frozen. The runs have no spin. The electron leaves the slab. Our own classical correction turns the thin slab, with a hole in every cell, into a thick solid with one hole. It treats the hole as a charge in a layered dielectric (after Komsa and Pasquarello, Phys. Rev. Lett. 110, 095505, 2013), whose permittivity is the slab's own answer to a field in r²SCAN. With a hole the bands' fillings are held, with few or no empty bands, so VASP's warnings of too few bands and of their order are expected. The energy is minimised until a step gains under 3 meV, or for at most 16 steps (twice, if those still gain over 30), in PBEsol from the ground state's orbitals, and then in each other functional from the last one's. That aims at the state which grows out of the ground state, though where the hole pulls an empty level down, electrons can drift into it. HSE06 took one point of that mesh, plus r²SCAN's change from there to the whole mesh. Charges are Bader's, from critic2, and count the hole's own. They're only a rough guide to a shift, since a hole makes its atom's basin swell, and the border between two atoms of one element moves easily. So a species' gain of Bader electrons overstates what the hole draws from the slab, most of all where its atom is bonded to the surface. A bond here is a distance within about 0.4 Å of the sum of two covalent radii.", "scale": "The calculation gives only differences, so each functional is made to match one measured line of each element, which no shift depends on: O 1s at 539.9 eV in H2O gas (as given by Ozaki et al., 2016); C 1s at 290.84 eV in CH4 gas (as given by Wang and Chong, 2025); Zn 2p3/2 at 1021.8 eV from the Fermi level in zinc (as given by the X-Ray Data Booklet), with HSE06 made to match r²SCAN on ZnMe2 gas instead; S 2p3/2 at 170.2 eV in H2S gas (as given by Jolly, 1980). ", "known_errors": "Our lab check was on bare and ended faces of Si, Ge, diamond and SiC, small organic molecules on Si and Ge, and bare III–V faces. r²SCAN missed 31 measured shifts between two lines of one element in one sample by 0.12 eV on average, or 25% of their mean size (HSE06 by 0.12 eV and PBEsol by 0.14 eV), and by 0.6 at most, and had the right sign in 24 of the 25 of 0.2 eV or more. It missed 6 distances between lines of unlike elements by 0.17 eV on average, or 0.06% (HSE06 by 0.16 eV and PBEsol by 0.24 eV), and by 0.3 at most. In a change of those from one species or surface to another it missed by 0.23 eV, or 25% of the changes' mean size. That met our own marks. It had no case like this one, with such a species on this sort of substrate, so these values' errors may be larger. The scale of Zn is set in a metallic crystal, and carries over to other materials less well. On such scales r²SCAN's binding energies of gases were off from measurements by -0.1 to +0.1 eV for Sn, -1.2 to -0.3 eV for Ti, -1.1 to -0.3 eV for Cr, +0.3 to +0.4 eV for Fe and +0.2 to +0.9 eV for Co (at most 0.3%), and no other element was tested. A distance between such a line and another element's has that error too, and shifts between like compounds should be surer. On the molecules by which we chose the PAW files, r²SCAN's shifts differed on average from those of all-electron PySCF, whose whole core relaxes, by 0.03 eV for O (2%; 8 molecules; 0.05 eV in the final-state part alone), 0.05 eV for C (1%; 10 molecules; 0.03 eV in the final-state part alone), 0.14 eV for Zn (6%; 3 molecules; 0.29 eV in the final-state part alone) and 0.29 eV for S (6%; 6 molecules; 0.05 eV in the final-state part alone). In tests on a few insulators and semiconductors, a line moved by 0.03 eV on average and 0.16 at most with the holes twice as far apart, at the same coverage (21 holes, in PBEsol); by 0.03 eV on average and 0.10 at most with a thicker slab (9 holes, in PBEsol); by 0.01 eV on average and 0.08 at most with a finer k-mesh (15 holes, in PBEsol); by 0.03 eV on average and 0.13 at most with a cutoff of 600 eV and exact projectors (9 holes, in r²SCAN). Between our thin slabs of one compound, the distance of the substrate's own lines from each other varies by up to about 0.4 eV (0.7 in SrTiO₃). No shift of a surface species from a free molecule was checked against measurements, and such a one also has the error of the face's vacuum level. The lines are for this coverage, and include the field of the species in the other cells. In three PBEsol tests outside metals, a quarter of the coverage moved a line by 0.14 to 0.37 eV, or 14 to 27% of the species' change to the vacuum level. A line also depends on its structure: bonds 0.02 Å shorter moved one molecule's Hf 4f by 0.22 eV.", "substrate": {"about": "Its own lines are of a hole on one atom near the clean slab's middle, which is only 4 Å under its outermost atoms, moved by their initial-state shifts to the mean of that element's atoms there.", "binding_energy_eV": {"Zn 2p3/2": {"r²SCAN": 1027.33, "HSE06": 1027.37, "PBEsol": 1027.2}, "S 2p3/2": {"r²SCAN": 167.08, "HSE06": 167.06, "PBEsol": 167.17}}, "electronic_permittivity_in_the_slab's_middle_in_r²SCAN": 5.6, "change_of_the_vacuum_level_from_the_clean_face's_in_r²SCAN_eV": -0.54}, "lines": [{"line": "O 1s", "atom": "O1", "which_is": "O in MeOH, bonded to H and C, and to Zn of the surface", "atoms_like_it_with_itself": 1, "bond_lengths_ang": {"H": [0.97], "C": [1.44], "surface Zn": [2.08]}, "hydrogen_bonds": ["donated to S, 2.48 Å from the H"], "height_over_the_clean_face's_outermost_heavy_atom_ang": 1.3, "binding_energy_eV": {"r²SCAN": 538.85, "HSE06": 538.84, "PBEsol": 538.82}, "shifts": [{"from": "free MeOH's O bonded to H and C", "eV": {"r²SCAN": -0.25, "HSE06": -0.26, "PBEsol": -0.36}, "initial-state_part_in_r²SCAN_eV": 1.98, "final-state_part_in_r²SCAN_eV": -2.23}], "in_r²SCAN": {"bader_charge_without_and_with_the_hole_e": [-1.24, -0.77], "species'_gain_of_bader_electrons_with_the_hole": 0.2, "correction_for_the_hole's_images_already_included_eV": 2.6}}, {"line": "C 1s", "atom": "C2", "which_is": "C in MeOH, bonded to 3 H and O", "atoms_like_it_with_itself": 1, "bond_lengths_ang": {"H": [1.09, 1.09, 1.09], "O": [1.44]}, "height_over_the_clean_face's_outermost_heavy_atom_ang": 2.4, "binding_energy_eV": {"r²SCAN": 292.08, "HSE06": 292.12, "PBEsol": 291.95}, "shifts": [{"from": "free MeOH's C bonded to 3 H and O", "eV": {"r²SCAN": -0.42, "HSE06": -0.4, "PBEsol": -0.53}, "initial-state_part_in_r²SCAN_eV": 1.14, "final-state_part_in_r²SCAN_eV": -1.56}], "in_r²SCAN": {"bader_charge_without_and_with_the_hole_e": [0.52, -0.59], "species'_gain_of_bader_electrons_with_the_hole": 0.15, "correction_for_the_hole's_images_already_included_eV": 2.79}}, {"line": "Zn 2p3/2", "atom": "Zn3", "which_is": "surface Zn bonded to 3 S, and to O of the species", "atoms_like_it_with_itself": 1, "bond_lengths_ang": {"S": [2.29, 2.29, 2.32], "species O": [2.08]}, "height_over_the_clean_face's_outermost_heavy_atom_ang": -0.3, "binding_energy_eV": {"r²SCAN": 1027.15, "HSE06": 1027.19, "PBEsol": 1027.05}, "shifts": [{"from": "the substrate's own line", "eV": {"r²SCAN": -0.18, "HSE06": -0.17, "PBEsol": -0.15}, "initial-state_part_in_r²SCAN_eV": -0.56, "final-state_part_in_r²SCAN_eV": 0.38}], "in_r²SCAN": {"bader_charge_without_and_with_the_hole_e": [1.01, 1.52], "correction_for_the_hole's_images_already_included_eV": 2.32}}], "agreement_of_the_functionals": {"shifts_whose_sign_they_agree_on": 3, "shifts_whose_sign_they_disagree_on": 0, "their_mean_span": "0.09 eV, or 31% of the shifts' mean size"}, "clean_face's_top_atoms'_binding_energies_in_r²SCAN_eV": ["Zn bonded to 3 S, 0.5 Å deep: 1027.67", "Zn bonded to 4 S, 2.0 Å deep: 1027.29"], "structure": {"about": "In Å, with z along the outward normal. The atoms with lines are numbered, and the rest of the species and the slab's nearest atoms follow.", "cell_ang": [[11.391, 0.0, 0.0], [0.0, 10.739, 0.0], [0.0, 0.0, 22.0]], "atoms": ["O1 0.00 0.00 0.00", "C2 0.93 0.12 1.09", "Zn3 0.20 -1.37 -1.55", "H 1.80 0.71 0.80", "H 0.43 0.59 1.94", "H 1.23 -0.89 1.35", "H -0.35 0.87 -0.25", "S 2.11 -2.60 -1.25", "S -1.67 -2.65 -1.27", "S 0.23 0.13 -3.32", "S -1.63 2.72 -1.29", "S 2.14 2.74 -1.29", "Zn -1.65 1.48 -3.27", "Zn 0.26 3.82 -1.86", "Zn -1.66 -3.85 -3.22", "Zn 2.11 -3.82 -3.20"]}, "run_times": ["the ground state of a slab in VASP, in PBEsol and then r²SCAN, with its answer to a field (66 atoms): 460 s on 16 vCPUs (AMD EPYC).", "the ground state of a slab in VASP, in PBEsol and then r²SCAN and then HSE06 (66 atoms): 1,068 s on 16 vCPUs (Intel Xeon).", "a core hole of a slab in VASP, in PBEsol and then r²SCAN, 3 runs (66 atoms): 282 to 707 s each on 16 vCPUs (AMD EPYC, Intel Xeon).", "a core hole of a slab in VASP, in PBEsol and then r²SCAN and then HSE06, 3 runs (66 atoms): 501 to 867 s each on 16 vCPUs (AMD EPYC, Intel Xeon)."]}